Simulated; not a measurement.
{"step": "Si• + HF → Si–F + H", "site": "a dangling bond on Si, backed by two Si and one O", "place": "0.5 Å into the Si from interface 1, the upper (001) face of Si under SiO₂", "stack": "HfO₂/SiO₂ on Si(001) (model 2)", "series": ["a molecule that passivates one dangling bond and frees an H atom (at H100, a dangling bond on Si, backed by two Si and one O) in a stack of HfO₂/SiO₂ on Si(001) (model 2), by the molecule"], "model": "The clean cell has 289 atoms and is 10.9 × 10.9 Å in the plane. It repeats 16 Å of Si, 6 Å of amorphous SiO₂, 11 Å of amorphous HfO₂ and 6 Å of amorphous SiO₂, with no vacuum. The cell is a periodic stack of 16 Å of Si(001), at its own r²SCAN lattice in the plane, and 11 Å of amorphous HfO₂, of about 9.3 g/cm³, with 6 Å of amorphous SiO₂ between them on each side. The channel's two faces have 24 Si–O and 4 Si–H bonds, and 2 Si–Si between their own atoms. The film has just enough oxygen to close every shell. The learned potentials NEP89 and PET-MAD melted the film and cooled it over about 160 ps, with restraints that kept the faces' chosen bonds, the layers and a small dipole, and kept it from crystallising. It was chosen from several such quenches for a clean gap and a weak field in the channel, in r²SCAN. r²SCAN made and undid 48 defects in it, to let it settle, and relaxed its atoms and its period. A real interface has many local structures, and this is only one model. The disorder of so small a cell leaves a built-in field of about 0.6 V/nm in the film, in HSE06, which shifts its levels with depth.", "method": "Plane-wave PAW DFT in our DFT code, with waves that fade out about a cutoff of 510 eV and end at 561, the one k-point (¼, ¼, ¼) and 0.01 eV of Gaussian smearing. A model of springs sketched routes for this step, with its possible partners and the sides from which they meet. A learned potential followed those, and proposed 2 routes. The meta-GGA r²SCAN took a single point at each one's top, and relaxed the ends of each, with all atoms free in a fixed lattice. It ran a climbing-image nudged elastic band of five inner images on 2 of them, and the one with about the lowest top is given, with a preference for the named bonds and for low ends. The screened hybrid HSE06 then relaxed that route's ends and band again. The values in the double range-separated hybrid HISS and the long-range corrected hybrid LC-ωPBE are single points on HSE06's structures. The values in r²SCAN+rVV10 and the GGA RPBE are single points on r²SCAN's structures. The periodic images of each stage's fitted dipole are removed by this study's own model of layered dielectrics. Every functional's start, top and end were solved with a search for lower electronic states. This is one step at one site of one model, and another mechanism can be lower. The energies have no vibrations, tunnelling or temperature.", "known_errors": "Against 10 measured activation energies of H₂'s reaction with dangling bonds and of the H's loss, with zero-point terms, HSE06 was 0.35 eV off on average (16% of their size). That missed our marks, but beat predicting no change between like cases. The others' mean misses were: HISS 0.36 eV (17%), r²SCAN 0.39 eV (18%). At the Si and Ge of a channel, its barriers counted from H₂ in the gas were on average 0.33 eV too low (21%), and its energies to free an H atom 0.48 eV too high (18%). Some of the measured barriers count from H₂ dissolved in the oxide, which could move that first error by 0.1 eV (6%) either way. Those are all in Si, SiGe, SiC or SiO₂, and no other material's, passivant's or step's energy was checked. In 162 cases drawn at random, a wider search from another seed found a top over 0.1 eV lower in r²SCAN for 11, by up to 1.05 eV (65% of its barrier). In 124 cases, VASP's r²SCAN barrier on the same structures differed by 0.01 eV on average (0.9%). A site alone was relaxed once from the clean stack's structure, with no search for lower forms. ", "notes": ["In HSE06 and r²SCAN the H that is given off ends bonded to Si90, and not as a free atom.", "In HSE06 the program warned that an end may lie above its minimum, which would make the barrier from it too low.", "In r²SCAN another route's start, with the reactants placed otherwise, lies 0.10 eV under this one's, so the barrier from there is that much higher."], "conventions": "The reaction energy is the end's less the start's. Each is this route's own local minimum, with the reactants or the products side by side, and their lowest form can lie well under it. Atoms keep their numbers in the clean stack, but for added ones and the site's own H, which follow those, and z runs across the layers. Each near atom is given in one periodic image, so a bond may cross the cell's edge. An IAO charge is an atom's charge in our DFT code's intrinsic atomic orbitals.", "bonds_in_HSE06": {"broken": ["Si81–Si90", "F290–H291"], "formed": ["Si89–F290", "Si90–H291"]}, "barrier_eV": {"HSE06": 0.98, "HISS": 1.13, "LC-ωPBE": 1.28, "r²SCAN": 0.91, "r²SCAN+rVV10": 0.89, "RPBE": 0.93}, "reverse_barrier_eV": {"HSE06": 2.98, "HISS": 3.29, "LC-ωPBE": 3.42, "r²SCAN": 3.03, "r²SCAN+rVV10": 2.99, "RPBE": 2.66}, "reaction_energy_eV": {"HSE06": -2.0, "HISS": -2.15, "LC-ωPBE": -2.15, "r²SCAN": -2.12, "r²SCAN+rVV10": -2.11, "RPBE": -1.73}, "eV over the neutral dangling bond alone and HF in the gas": {"start": {"HSE06": -0.19, "HISS": -0.2, "LC-ωPBE": -0.16, "r²SCAN": -0.3, "r²SCAN+rVV10": -0.43, "RPBE": -0.07}, "top": {"HSE06": 0.79, "HISS": 0.94, "LC-ωPBE": 1.12, "r²SCAN": 0.61, "r²SCAN+rVV10": 0.46, "RPBE": 0.86}, "end": {"HSE06": -2.18, "HISS": -2.35, "LC-ωPBE": -2.3, "r²SCAN": -2.42, "r²SCAN+rVV10": -2.53, "RPBE": -1.8}}, "eV over the neutral passivated site alone and a free H atom": {"start": {"HSE06": 0.09, "HISS": 0.2, "LC-ωPBE": 0.28, "r²SCAN": 0.05, "r²SCAN+rVV10": -0.03, "RPBE": 0.0}, "top": {"HSE06": 1.07, "HISS": 1.33, "LC-ωPBE": 1.56, "r²SCAN": 0.95, "r²SCAN+rVV10": 0.86, "RPBE": 0.93}, "end": {"HSE06": -1.9, "HISS": -1.95, "LC-ωPBE": -1.87, "r²SCAN": -2.08, "r²SCAN+rVV10": -2.13, "RPBE": -1.74}}, "reaction_energy_between_the_separated_parts_eV": {"HSE06": -0.28, "HISS": -0.4, "LC-ωPBE": -0.44, "r²SCAN": -0.34, "r²SCAN+rVV10": -0.4, "RPBE": -0.06}, "agreement_of_the_functionals": {"spread_of_the_barrier": "0.39 eV, or 40% of HSE06's barrier", "all_give_the_reaction_energy_one_sign": true}, "paths": {"HSE06": {"distance_along_it_angstrom": [0.0, 1.89, 3.6, 5.37, 7.2, 8.66, 10.32], "uncorrected_energy_eV": [0.0, 0.0, 0.15, 0.1, 0.98, -1.5, -2.0], "lengths_angstrom": {"Si81–Si90": [2.45, 2.45, 2.45, 2.46, 2.44, 2.79, 3.2], "Si89–F290": [3.71, 3.71, 3.42, 3.22, 1.99, 1.6, 1.6], "Si90–H291": [3.49, 3.65, 4.35, 3.84, 2.79, 1.5, 1.48], "F290–H291": [0.93, 0.92, 0.92, 0.94, 0.99, 2.63, 3.46]}}, "r²SCAN": {"distance_along_it_angstrom": [0.0, 2.17, 2.86, 4.71, 6.26, 7.87, 9.67], "uncorrected_energy_eV": [0.0, 0.06, 0.14, 0.13, 0.91, -1.62, -2.12], "lengths_angstrom": {"Si81–Si90": [2.45, 2.46, 2.45, 2.47, 2.43, 2.59, 3.2], "Si89–F290": [3.78, 3.39, 3.38, 3.12, 1.94, 1.6, 1.6], "Si90–H291": [3.47, 4.01, 4.02, 3.72, 2.91, 1.5, 1.48], "F290–H291": [0.93, 0.93, 0.93, 0.95, 1.01, 2.61, 3.45]}}}, "hydrogen's_vibrations_in_r²SCAN": {"moving_atoms_with_all_others_held": ["H291"], "harmonic_modes_per_cm": {"start": [439, 541, 3732], "top": [337, 680, 1798], "end": [595, 753, 2184]}, "note": "The top's unstable mode needs atoms that are held here, so it isn't among these, and the top's zero-point term keeps a mode too many.", "zero_point_energy_to_add_eV": {"barrier": {"H": -0.117, "D": -0.083}, "reverse_barrier": {"H": -0.044, "D": -0.031}, "reaction_energy": {"H": -0.073, "D": -0.052}}}, "rates": {"about": "Estimates as (kT/h) exp(−barrier/kT), with any zero-point term above, and with no entropy or tunnelling. They are for atoms that already lie as at that end, so the supply of a reactant isn't in them. A barrier under 0.15 eV has none, nor has a path with no top between its ends, or an end that is held or that lies over a dip. The isotope ratio is from the harmonic partition functions of the modes above. An error of 0.1 eV is a factor of 18 at 125 °C, and of 6 at 400 °C.", "forward at 125 °C": {"log10_per_second": {"HSE06": 2.0, "HISS": 0.1, "LC-ωPBE": -1.8, "r²SCAN": 2.9, "r²SCAN+rVV10": 3.1, "RPBE": 2.6}, "spread_in_decades": 4.9, "rate_over_that_with_D_for_every_moving_H": 2.7}, "forward at 400 °C": {"log10_per_second": {"HSE06": 6.7, "HISS": 5.6, "LC-ωPBE": 4.4, "r²SCAN": 7.2, "r²SCAN+rVV10": 7.4, "RPBE": 7.1}, "spread_in_decades": 3.0, "rate_over_that_with_D_for_every_moving_H": 1.7}, "reverse at 125 °C": {"log10_per_second": {"HSE06": -24.2, "HISS": -28.2, "LC-ωPBE": -29.8, "r²SCAN": -24.9, "r²SCAN+rVV10": -24.4, "RPBE": -20.2}, "spread_in_decades": 9.6, "rate_over_that_with_D_for_every_moving_H": 1.3}, "reverse at 400 °C": {"log10_per_second": {"HSE06": -8.8, "HISS": -11.2, "LC-ωPBE": -12.1, "r²SCAN": -9.2, "r²SCAN+rVV10": -8.9, "RPBE": -6.4}, "spread_in_decades": 5.7, "rate_over_that_with_D_for_every_moving_H": 1.1}}, "electrons_in_HSE06": {"gap of Si, eV": 1.13, "start": {"iao_charges": {"F290": -0.52, "H291": 0.48, "Si89": 0.54}, "hirshfeld_spins": {"Si89": 0.58}, "localised orbitals over the valence edge of Si": [{"eV": -0.1, "spin": "up", "filling": 1.0, "largest_shares": {"Si89": 0.4, "Si83": 0.08, "Si86": 0.07}}]}, "top": {"iao_charges": {"F290": -0.41, "H291": 0.41, "Si89": 0.91}, "hirshfeld_spins": {"Si90": 0.21, "H291": 0.1, "Si81": 0.09, "F290": 0.05}, "localised orbitals over the valence edge of Si": [{"eV": 1.02, "spin": "up", "filling": 1.0, "largest_shares": {"H291": 0.16, "Si90": 0.15, "Si81": 0.09, "Si76": 0.05}}]}, "end": {"iao_charges": {"F290": -0.54, "H291": -0.09, "Si89": 1.14}, "hirshfeld_spins": {"Si81": 0.45, "Si90": 0.07}, "localised orbitals over the valence edge of Si": [{"eV": 1.11, "spin": "down", "filling": 0.0, "largest_shares": {"Si81": 0.34}}]}}, "ends_in_HSE06": {"start": [{"atom": "F290", "bonds_angstrom": {"H291": 0.929}}, {"atom": "H291", "bonds_angstrom": {"F290": 0.929}}, {"atom": "Si89", "bonds_angstrom": {"O97": 1.654, "Si83": 2.327, "Si86": 2.327}, "bond_angles_degrees": [106.2, 107.4, 110.2]}], "end": [{"atom": "F290", "bonds_angstrom": {"Si89": 1.599}}, {"atom": "H291", "bonds_angstrom": {"Si90": 1.48}}, {"atom": "Si89", "bonds_angstrom": {"F290": 1.599, "O97": 1.632, "Si83": 2.317, "Si86": 2.33}, "bond_angles_degrees": [106.2, 106.5, 107.3, 111.7, 112.2, 112.4]}]}, "near_atoms_in_HSE06_angstrom": {"start": {"H291": [0.63, 0.7, 2.09], "F290": [-0.23, 0.69, 1.73], "Si89": [-1.48, -1.64, -0.87], "Si90": [2.13, 1.82, -0.86], "O101": [2.55, 1.42, 0.71], "Si81": [0.11, 2.56, -2.04], "Si82": [2.71, -0.04, -2.19], "Si86": [-2.66, -0.1, -2.16], "Si83": [0.01, -2.82, -2.2], "O97": [-2.61, -2.71, -0.3], "O136": [2.3, 0.2, 2.84], "Si196": [3.41, 0.38, 1.61], "Si91": [-1.61, 3.64, -0.89], "O102": [-0.83, 4.08, 0.44], "O105": [-4.12, 0.63, 0.67], "Si270": [2.37, -0.96, 3.96], "O283": [-3.51, 0.75, 3.29], "O178": [-1.42, -0.13, 4.74], "O243": [0.88, 4.36, 2.27], "O199": [0.96, -1.39, 4.69], "Si95": [3.7, 3.6, -0.97], "O245": [-1.68, 2.52, 4.32], "Si259": [-2.5, 1.11, 4.54], "Si216": [-0.07, 5.2, 1.25], "Si96": [-3.86, -3.72, -0.59], "Si78": [-4.12, -1.43, -3.44], "Si75": [-1.41, -4.24, -3.42]}, "top, those over 0.1 Å from the start": {"H291": [0.0, 0.0, 0.0], "F290": [-0.65, -0.68, 0.3], "Si89": [-1.59, -1.66, -1.16], "Si90": [2.0, 1.78, -0.77], "O101": [2.7, 1.46, 0.75], "Si86": [-2.74, 0.0, -2.24], "O97": [-2.58, -2.62, -0.3], "Si95": [3.57, 3.59, -0.92]}, "end, those over 0.1 Å from the start": {"H291": [0.93, 1.99, 0.22], "F290": [-0.94, -0.91, 0.39], "Si89": [-1.6, -1.58, -0.9], "Si90": [2.27, 1.87, -0.4], "O101": [3.33, 1.52, 0.83], "Si81": [-0.14, 2.64, -2.37], "Si82": [2.58, 0.1, -2.01], "Si86": [-2.78, -0.03, -2.18], "O97": [-2.7, -2.65, -0.35], "O136": [2.46, 0.14, 2.83], "Si196": [3.7, 0.27, 1.76], "O102": [-0.71, 4.07, 0.28], "O283": [-3.24, 0.65, 3.26], "O178": [-1.3, -0.2, 4.81], "O243": [0.93, 4.29, 2.21], "Si95": [3.62, 3.75, -0.9], "O245": [-1.52, 2.44, 4.32], "Si259": [-2.35, 1.05, 4.57], "Si78": [-4.21, -1.39, -3.44]}}, "other_routes_in_r²SCAN": ["Its top lies 0.21 eV over the given one's."], "run_times": ["r²SCAN relaxation in our DFT code (289 atoms): 183 s on 16 vCPUs (AMD EPYC).", "r²SCAN single point with a search for lower states in our DFT code, 6 runs (288 to 290 atoms): 187 to 646 s each on 32 vCPUs (AMD EPYC, Intel Xeon).", "sketches of the reaction's routes from a model of springs: 4 s on 2 vCPUs (AMD EPYC).", "searches for saddles and their ends with a learned potential, and not DFT (290 atoms): 133 s on one shared H100.", "r²SCAN single point in our DFT code, 2 runs (290 atoms): 202 to 312 s each on 16 vCPUs (Intel Xeon).", "r²SCAN relaxation of a reaction's end in our DFT code, 6 runs (288 to 290 atoms): 311 to 1,162 s each on 16 vCPUs (AMD EPYC, Intel Xeon).", "r²SCAN elastic band in our DFT code, 2 runs (290 atoms): 4,937 to 6,378 s each on 32 vCPUs (Intel Xeon).", "HSE06 relaxation in our DFT code (289 atoms): 627 s on 32 vCPUs (AMD EPYC).", "HSE06 single point with a search for lower states in our DFT code, 2 runs (288 to 289 atoms): 57 to 73 s each on one H200.", "HSE06 relaxation of a reaction's end in our DFT code, 2 runs (290 atoms): 1,227 to 1,615 s each on 32 vCPUs (AMD EPYC).", "HSE06 elastic band in our DFT code (290 atoms): 857 s on one H100.", "HSE06 single point with a search for lower states in our DFT code, 4 runs (289 to 290 atoms): 66 to 107 s each on one H100.", "HSE06 relaxation of a reaction's end in our DFT code (288 atoms): 33 s on one H200.", "HSE06 relaxation of a reaction's end in our DFT code (289 atoms): 26 s on one H100.", "HISS single point with a search for lower states in our DFT code, 4 runs (289 to 290 atoms): 83 to 123 s each on one H100.", "HISS single point with a search for lower states in our DFT code, 2 runs (288 to 289 atoms): 76 to 122 s each on one H200.", "RPBE single point with a search for lower states in our DFT code, 6 runs (288 to 290 atoms): 129 to 949 s each on 32 vCPUs (AMD EPYC, Intel Xeon).", "r²SCAN+rVV10 single point with a search for lower states in our DFT code, 6 runs (288 to 290 atoms): 151 to 447 s each on 32 vCPUs (AMD EPYC, Intel Xeon).", "LC-ωPBE single point with a search for lower states in our DFT code, 4 runs (289 to 290 atoms): 146 to 211 s each on one H100.", "LC-ωPBE single point with a search for lower states in our DFT code, 2 runs (288 to 289 atoms): 136 to 143 s each on one H200.", "r²SCAN displacements of hydrogen in our DFT code, 3 runs (290 atoms): 705 to 1,438 s each on 16 vCPUs (AMD EPYC, Intel Xeon)."]}